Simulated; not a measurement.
{"formula": "AgCo(SeO4)2", "space_group": "C2/m", "property": "magnetic ground state among collinear orders", "method": {"name": "r²SCAN+U (U = 2.3 eV on Co)", "program": "dft", "known_error": "On oxides and halides with a U in our tests, it told rightly whether a magnet has a net moment or is an antiferromagnet in 158 of 184, missed measured ordered moments by 0.3 μB on average, and gave an order to 10 of 11 that really have none. Its competing phases and elements may have used one too. Put on one zero, their energies agreed within 0.13 meV per atom in nine of ten, but about one magnetic run in fifty ended in another state."}, "notes": ["The moments are spins alone, and a site's is that within a sphere whose radius is about 0.4 of its atom's shortest bond.", "A label such as O2 counts that element's sites, in the structure's order."], "caution": "Some of these results are doubtful; see the notes after them.", "values": {"magnetic_order": "antiferromagnetic", "kind_of_order_is_decided_in_this_method": true, "net_moment_μB_per_formula_unit": 0.0, "site_moments_μB": {"Ag": [0.44, -0.44], "Co": [2.62, -2.62], "O2": [0.08, -0.08], "O3": [0.04, -0.04]}, "list_of_orders": [{"order": "the ground state's order (spins opposed in none of the Ag–Co pairs at 3.50 Å and all of the Ag–Ag pairs at 4.97 Å)", "energy_meV_per_magnetic_atom": -27}, {"order": "spins opposed in none of the Ag–Co pairs at 3.50 Å and half of the Ag–Ag pairs at 4.97 Å", "energy_meV_per_magnetic_atom": -21}, {"order": "spins opposed in half of the Ag–Co pairs at 3.50 Å and half of the Ag–Ag pairs at 4.97 Å", "energy_meV_per_magnetic_atom": -14.0}, {"order": "Ag opposed to Co (spins opposed in all of the Ag–Co pairs at 3.50 Å and none of the Ag–Ag pairs at 4.97 Å)", "energy_meV_per_magnetic_atom": -10.1}, {"order": "parallel spins", "energy_meV_per_magnetic_atom": 0}]}, "structure": {"cell": {"a": 8.235, "b": 5.525, "c": 7.002, "beta": 92.13}, "sites": [["Ag", "2a", 0, 0, 0], ["Co", "2c", 0, 0, 0.5], ["Se", "4i", 0.3514, 0, 0.2698], ["O", "4i", 0.2392, 0, 0.4572], ["O", "4i", 0.2542, 0, 0.0595], ["O", "8j", 0.0306, 0.2556, 0.7232]], "relaxed_in": "r²SCAN+U (U = 2.3 eV on Co)", "starting_structure": "a calculated one, made by putting other elements into a structure from the Materials Project or the Crystallography Open Database and relaxing it with the learned potential PET-OMat"}, "ground_state": {"method": "r²SCAN+U", "program": "dft", "energy_above_hull_meV_per_atom": 4}, "notes_on_the_results": {"notes": ["By their coarse meshes of k-points, the list's energies can be several meV off.", "In a separate calculation of its elastic constants at 0 K, a strain lowered the structure's energy, so it came out mechanically unstable. These values are for it undistorted.", "Spins are parallel out to 3.50 Å, and opposed in all of the Ag–Ag pairs at 4.96 Å and in all of the Co–Co pairs at 4.96 Å. The spins form alternating (100) layers, 4.1 Å apart.", "This is the lowest state found from ten collinear starts. The list's distances and energies, per Ag or Co atom, are from rougher runs with fewer k-points, on the structure relaxed from parallel spins. With the two compared states relaxed and with the full k-points, this state lies 28 meV per Ag or Co atom below parallel spins. The list leaves out further states, from −7.5 up.", "The electrons with a U may settle in several states, and this is the lowest that a search found in this cell.", "The crystal has moments on Ag, which has no U, and in our tests on such compounds the gap in r²SCAN+U was typically a third of HSE06's."]}}